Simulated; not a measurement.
{"formula": "BaIr4In2Ge4", "space_group": "I-42m", "property": "relaxed structure and formation energy", "method": {"name": "r²SCAN", "program": "our DFT code", "known_error": "On alloys and other crystals with few anions or none in our tests, it missed measured formation enthalpies by 0.05 eV per atom and volumes by 1.5% on average. Its competing phases and elements may have used any of our builds. Put on one zero, their energies agreed within 0.13 meV per atom in nine of ten, but about one magnetic run in fifty ended in another state."}, "notes": ["A learned potential took the relaxation's first steps, and DFT finished it. No distortion of lower symmetry was looked for, except any that an order of spins or orbitals brings, so the crystal may be unstable against one.", "The values with spin–orbit coupling rest on a further run, with no atom moved. All the others leave it out. In our tests on six compounds, our DFT code and VASP differed by 0.01 eV per atom on average in the coupling's effect on the formation energy.", "The hull is built from a list of measured and predicted phases of these elements, in the same method. Most of those were relaxed by a learned potential and then loosely by DFT, which in a few left the potential's cell as it was.", "In our tests the cohesive energies of 22 transition metals missed by 0.4 eV per atom on average, and a compound carries its elements' errors in proportion.", "The formation energy is relative to bcc Ba, fcc Ir, tetragonal In and diamond Ge.", "Our list of phases has no other structure of this formula, so none was compared.", "In an intermetallic compound, boride, carbide or silicide of a transition metal, the gap in r²SCAN can be too wide as well as too narrow."], "caution": "Some of these results are doubtful; see the notes after them.", "structure": {"cell": {"a": 7.023, "c": 8.747}, "sites": [["Ba", "2a", 0, 0, 0], ["Ir", "8i", 0.155, 0.155, 0.3953], ["In", "4c", 0, 0.5, 0], ["Ge", "8i", 0.1849, 0.1849, 0.6906]], "relaxed_in": "r²SCAN", "before_relaxation": {"source": "a calculated one, made by putting other elements into a structure from the Materials Project or the Crystallography Open Database and relaxing it with the learned potential PET-OMat", "space_group": "I-42m", "cell": {"a": 7.111, "c": 8.789}, "sites": [["Ba", "2a", 0, 0, 0], ["Ir", "8i", 0.1573, 0.1573, 0.3956], ["In", "4c", 0, 0.5, 0], ["Ge", "8i", 0.1842, 0.1842, 0.6901]]}}, "values": {"formation_energy_eV_per_atom": -0.525, "energy_above_hull_meV_per_atom": 0, "cohesive_energy_eV_per_atom": 5.15, "band_gap_eV": 0.34, "gap_is_direct": false, "least_direct_gap_eV": 0.67, "density_g_per_cm3": 10.98, "volume_Å3_per_atom": 19.61, "magnetic_order": "none", "formation_energy_with_spin_orbit_eV_per_atom": -0.507, "band_gap_with_spin_orbit_eV": 0.3, "least_direct_gap_with_spin_orbit_eV": 0.61, "dimensions_of_bonding": 3, "is_polar": false, "nearest_neighbours_Å": {"Ir–Ge": 2.4, "Ir–In": 2.81, "Ba–Ge": 3.27}, "neighbours": {"Ba": "8 Ge (4 at 3.27 and 4 at 3.55 Å), 4 In at 3.51 Å and 4 Ir at 3.55 Å", "Ir": "4 Ge (1 at 2.40, 2 at 2.51 and 1 at 2.60 Å), 2 In at 2.81 Å, 3 Ir (2 at 2.84 and 1 at 3.08 Å) and 1 Ba at 3.55 Å", "In": "4 Ir at 2.81 Å, 4 Ge at 3.06 Å and 2 Ba at 3.51 Å", "Ge": "4 Ir (1 at 2.40, 2 at 2.51 and 1 at 2.60 Å), 2 In at 3.06 Å and 2 Ba at 3.27 and 3.55 Å"}, "shortest_distances_of_other_pairs_Å": {"Ge–Ge": 3.67}, "lowest_mixture_of_other_formulas": [{"formula": "Ba2Ir4InGe4", "space_group": "Cmcm", "share_of_atoms": 0.46, "formation_energy_eV_per_atom": -0.667, "structure_is_by_analogy": true}, {"formula": "Ir4Ge5", "space_group": "P-4c2", "share_of_atoms": 0.354, "formation_energy_eV_per_atom": -0.355, "structure_is_from": "the Materials Project"}, {"formula": "IrIn3", "space_group": "Pnma", "share_of_atoms": 0.098, "formation_energy_eV_per_atom": -0.269, "structure_is_from": "the Materials Project"}, {"formula": "BaIr2In9", "space_group": "P6/mmm", "share_of_atoms": 0.088, "formation_energy_eV_per_atom": -0.395, "structure_is_from": "the Materials Project"}], "energy_above_that_mixture_meV_per_atom": -32}, "notes_on_the_results": {"notes": ["With a gap as narrow as this crystal's, r²SCAN can put the wrong valley lowest, as it does in Ge.", "The relaxed crystal is itself among the listed phases, one built by analogy with a form of EuIr₄In₂Ge₄.", "No moments survive from a start with parallel spins.", "The band gap is indirect, from the zone-boundary point k = (0.5, 0.5, 0) to a point near k = (0.39, 0, 0.04). The least direct gap lies at a point near k = (0.31, 0, 0.29). Here k is in the reciprocal axes of the conventional cell."]}, "run_times": {"relaxation_and_ground_state": ["The learned potential PET-MAD, first guess at the structure, which DFT may not use (11 atoms): 11 s on 4 vCPUs (AMD EPYC).", "Our DFT code, r²SCAN single point, 4 runs (11 atoms): from 12 s (75 k-points) to 17 s (6×6×6 k-mesh) on 4 vCPUs (AMD EPYC), summing to 60 s.", "Our DFT code, r²SCAN relaxation (11 atoms, 5×5×5 k-mesh, 5 steps): 20 s on 4 vCPUs (AMD EPYC).", "Our DFT code, r²SCAN single point with band energies, 3 runs (11 atoms, 5×5×5 k-mesh): from 25 s (bands at 26 k-points) to 29 s (bands at 60 k-points) on 4 vCPUs (AMD EPYC), summing to 81 s.", "Our DFT code, r²SCAN+SOC single point with band energies (11 atoms, 75 k-points, bands at 11 k-points): 12 s on 16 vCPUs (AMD EPYC).", "Together these used 15 vCPU-minutes."]}}